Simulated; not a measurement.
{"formula": "HoCoO3", "space_group": "Pnma", "property": "the gap and the moments in a hybrid functional", "method": {"name": "a hybrid functional, starting from the crystal as relaxed in r²SCAN+U (U = 2.3 eV on Co)", "program": "dft", "settings": {"hybrid": "r2SCAN0"}, "run_in": "r²SCAN0", "as_run": ["The DFT code calculated the crystal as relaxed in r²SCAN+U, with no atom moved, in r²SCAN0, which has 25% exact exchange at every range, with the rest of exchange and correlation from r²SCAN."], "in_general": "Bands and any moments are made self-consistent in the hybrid from the ground state's magnetic order, with atoms held and without spin–orbit coupling. The less a crystal screens, the more exact exchange it needs. In our tests against 125 nonmagnetic solids' measured gaps, HSE06 was mostly nearer where PBE0 gave under 5 eV, which averaged 0.5 too wide. PBE0 was nearer above. Beyond 6.5 eV both fell short. The DFT code gives the levels and the moments, and our own scripts find the band edges among them.", "caveats": ["The 4f electrons of Ho are held in the core, so these bands lack their levels, some of which may really lie inside a gap.", "If this gap lies between the filled and the empty d levels of Co, a hybrid may overstate it, since in pyrite HSE06 sets such levels over 1 eV farther apart than GW does (Zhang and Jiang, 2021, Front. Chem. 9, 747972).", "Our PAW files hold the 4f electrons of Ho in the core, as those of a trivalent ion, so its 4f moments and levels are left out unless a method treats that shell by name."]}, "notes": ["The 4f electrons of Ho are held in the core, so these bands lack their levels, some of which may really lie inside a gap."], "values": {"band_gap_by_r²SCAN0_in_eV": 4.52}, "structure": {"cell": {"a": 5.403, "b": 7.334, "c": 5.105}, "sites": [["Ho", "4c", 0.0714, 0.25, 0.4805], ["Co", "4a", 0, 0, 0], ["O", "4c", 0.4725, 0.25, 0.6], ["O", "8d", 0.1991, 0.5503, 0.6935]], "relaxed_in": "r²SCAN+U (U = 2.3 eV on Co)", "starting_structure": "a measured one from the Crystallography Open Database"}, "notes_on_the_results": {"notes": ["The DFT code calculated the crystal as relaxed in r²SCAN+U, with no atom moved, in r²SCAN0, which has 25% exact exchange at every range, with the rest of exchange and correlation from r²SCAN.", "Band gap (r²SCAN0): 4.52 eV, indirect, from a point near k = (0, 0.2, 0.15) to Γ. At their nearest, the two edges' k-points lie 0.26 Å⁻¹ apart. The least direct gap is 4.54 eV, at a point near k = (0, 0.19, 0). If this gap lies between the filled and the empty d levels of Co, a hybrid may overstate it, since in pyrite HSE06 sets such levels over 1 eV farther apart than GW does (Zhang and Jiang, 2021, Front. Chem. 9, 747972). r²SCAN+U's own gap is 1.94 eV, from the zone-boundary point k = (0.5, 0, 0.5) to Γ, and its least direct gap is 1.97 eV. Here k is in the reciprocal axes of the conventional cell."]}, "run_times": {"this_calculation": ["r²SCAN0 single point with band energies (20 atoms, 54 k-points, bands at 10 k-points): 7.0 min on 16 vCPUs (AMD EPYC)."]}}